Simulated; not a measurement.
{"fragment": "Pt", "formula": "Pt", "covered_by": "Cl*, 8 in the cell, or 5.1 a nm²", "face": "PtSi(011)", "about": "Part of a network of reactions for the thermal atomic layer deposition of PtSi on itself. The slab was cut from the crystal at rev-vdW-DF2's lattice (a = 5.657, b = 3.626, c = 5.967 Å), and is 8.2 Å thick, with its lowest 50% of atoms held and Si outermost. In rev-vdW-DF2 it had the lowest surface energy of 37 endings of 9 low-index faces that aren't polar, each in its smallest cell, at chemical potentials midway between those of the film's equilibria with its two neighbouring solids. In rev-vdW-DF2's tests of this slab with Cl, CO and an adatom, a finer k-mesh than the energies' moved an energy of adsorption by up to 0.02 eV (1.4%), and more held layers by 0.11 eV (9.7%), where the percentages are of those energies' mean size.", "method": "Plane-wave PAW DFT in our DFT code. rev-vdW-DF2 made the structures and vibrations, from starts that learned potentials proposed, and r²SCAN+rVV10, optB88-vdW and RPBE are single points on those structures. optB88-vdW is close kin to rev-vdW-DF2, so their agreement shows little. RPBE has no dispersion, so it binds large fragments too weakly, to the slab and to each other. A star marks what is adsorbed. Energies are electronic, with no zero-point energy unless they say so. PET-MAD ran with D3 dispersion. The slab is Pt48Si48, with its lowest 48 atoms held, in a cell of 1.58 nm² by 25 Å, with a dipole correction. Its k-mesh is 2×2 shifted for structures and 2×2 shifted for energies, which are extrapolated from a Gaussian smearing of 0.2 eV. Each energy had a search for lower electronic states. rev-vdW-DF2's also tested for a magnet, and the other methods have spin only where it found one. In a bond or a structure the slab's atoms are marked (s) and the layer's (l), and z is from the slab's highest atom under the layer alone. Atoms count as bonded within 1.22 times the sum of their covalent radii plus 0.1 Å, and hollows of different stacking aren't told apart. Wavenumbers are with the slab held still, so by the reduced mass the stretch of a bond to one of its atoms is too low, by up to about half where that atom is much the lighter. The layer is held still too, so the stretch of a heavy atom's bond to one of its light atoms can be several times too low. The layer's copies are spectators, and whatever the equation names is added to them. Every structure has that same count, which stay whole on the slab but are arranged anew, and its energy is taken against the layer alone, as its own search arranged it, which needn't be the lowest way. What is added can squeeze the spectators into the rest of a small cell, which can cost more than on a wide face at this coverage. Only a metal atom that is added, bare or in a complex, may bond to spectators, and not if one of its ligands is their like. Any other bond to one counts as another species, and so as another step. Whether such a layer would form, or last at a process's temperature, isn't tested here.", "the_layer_alone_in_rev-vdW-DF2": {"copies_by_their_bonds": {"Cl to 1 Si": 8}}, "known_errors": ["Against 9 binding energies of H, O and small molecules on Ru, Rh and Ir, derived from measurements, the mean absolute error was 0.33 eV (29% of the mean size) in rev-vdW-DF2, 0.49 (43%) in r²SCAN+rVV10, 0.33 (29%) in optB88-vdW and 0.29 (25%) in RPBE. In rev-vdW-DF2, all of them were too strong. RPBE's error is mostly that of NH₃ and two alkanes, which it binds too weakly or not at all. In rev-vdW-DF2, 7 differences between them of over 0.2 eV (0.61 on average) were 25% off, and 100% had the right sign. So rev-vdW-DF2 missed our pass mark (0.2 eV and 25%, with differences under 50% off and 85% right in sign). Trends between faces are barely tested. No measured case had a halogen, a precursor or a large ligand, or was on Mo or a compound.", "That check is of clean faces. Among spectators only two values were checked, water's binding among O on Ru and CO's barrier to burning among O on Rh (with 0.44 of a layer, against the measured 0.5), and the mean absolute error was 0.18 eV (20% of the mean size) in rev-vdW-DF2, 0.33 (37%) in r²SCAN+rVV10, 0.18 (21%) in optB88-vdW and 0.27 (30%) in RPBE. These are too few for a pass.", "A lower arrangement may exist. A fragment that is no step's reactant has seldom had such a start.", "Of 161 random states and tops on covered faces, a search twice as long from another seed found one lower by over 0.1 eV for 29 (18%), by 1.12 eV at most, and only a higher one for 25. It found one for 1 of the 2 that had none.", "In 14 random cases with no spin in the narrower cells, VASP's r²SCAN+rVV10 gave the saddles' heights over their two ends within 0.008 eV of this program's on average (1.0% of their mean size), and 0.04 eV at worst."], "search": "The learned potential PET-MAD relaxed 64 starts, and then 32 changes to the lowest. Some were set aside, as a spectator rose out of contact with the slab (7 starts). Another learned potential relaxed the lowest again. DFT relaxed 3 of the proposed structures.", "reaction": "Pt(solid) → Pt*", "its_energy_eV": {"covered": {"rev-vdW-DF2": 0.96, "r²SCAN+rVV10": 1.02, "optB88-vdW": 0.92, "RPBE": 0.96, "range": "0.10 eV, 10% of their mean size (0.10 eV without RPBE)", "signs": "agree"}, "clean": {"rev-vdW-DF2": 0.51, "r²SCAN+rVV10": 0.51, "optB88-vdW": 0.49, "RPBE": 0.42}}, "rise_from_the_clean_face_eV": {"rev-vdW-DF2": 0.45, "r²SCAN+rVV10": 0.51, "optB88-vdW": 0.42, "RPBE": 0.54, "range": "0.12 eV, 25% of their mean size (0.09 eV without RPBE)", "signs": "agree"}, "in_rev-vdW-DF2": {"bonded": "Pt to 4 Pt and 2 Si", "bonded_on_the_clean_face": "Pt to 4 Pt and 2 Si", "bonds_to_the_slab_Å": {"Pt1–Si(s)": [2.29, 2.34], "Pt1–Pt(s)": [2.79, 2.79, 2.85, 2.99]}, "bader_charge_e": -0.83, "work_function_eV": {"the_layer_alone": 5.5, "with_it": 5.53}, "wavenumbers_cm-1": "87 121 126", "to_the_nearest_spectators_Å": ["Pt1–Cl(l) 3.51", "Pt1–Cl(l) 4.57", "Pt1–Cl(l) 4.64"], "structure_Å": "Pt1 0.00 0.00 0.47; Si(s) -0.20 0.02 -1.86; Pt(s) 1.82 1.34 -1.16; Pt(s) -2.58 -0.18 -1.03; Pt(s) -0.50 -2.34 -0.96; Pt(s) -1.04 2.27 -0.90; Si(s) 1.89 -1.29 0.50; Cl(l) 2.35 -1.64 2.50; Cl(l) -3.70 2.18 2.03; Cl(l) -0.48 4.34 2.05"}, "notes_on_the_results": {"doubts": ["Pt*, with the layer, moves an atom of the slab by about 0.8 Å, so it doesn't simply lie on the face as that was cut."]}, "run_times": ["a search for a fragment's layers with the learned potential PET-MAD (120 atoms): 2,849 s on 16 vCPUs (AMD EPYC).", "anneals by molecular dynamics, and relaxations with a learned potential, and not DFT (104 atoms): 83 s on one shared H100.", "relaxations with a learned potential, and not DFT, 2 runs (104 to 105 atoms): 1 s each on one shared H100.", "rev-vdW-DF2 relaxation of a slab in our DFT code, 5 runs (104 to 105 atoms): 100 to 342 s each on 16 vCPUs (AMD EPYC, Intel Xeon).", "rev-vdW-DF2 single point on a slab in our DFT code, with a search for lower electronic states, 3 runs (104 to 105 atoms): 36 to 976 s each on 16 vCPUs (AMD EPYC, Intel Xeon).", "a search for a fragment's poses with the learned potential PET-MAD (97 atoms): 69 s on 16 vCPUs (Intel Xeon).", "a search for a fragment's poses among spectators with the learned potential PET-MAD (105 atoms): 249 s on 16 vCPUs (AMD EPYC).", "r²SCAN+rVV10 single point on a slab in our DFT code, with a search for lower electronic states, 2 runs (104 to 105 atoms): 161 to 220 s each on 16 vCPUs (AMD EPYC).", "optB88-vdW single point on a slab in our DFT code, with a search for lower electronic states, 2 runs (104 to 105 atoms): 43 to 60 s each on 16 vCPUs (AMD EPYC).", "RPBE single point on a slab in our DFT code, with a search for lower electronic states, 2 runs (104 to 105 atoms): 38 to 50 s each on 16 vCPUs (AMD EPYC).", "rev-vdW-DF2 force constants of an adsorbate by finite differences in our DFT code (105 atoms): 434 s on 16 vCPUs (Intel Xeon)."]}